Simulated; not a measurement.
{"formula": "La2Ni3PtAs4", "space_group": "P-4m2", "property": "band gap", "method": {"name": "HSE06, without phonons or spin–orbit coupling, but for the values that name the coupling", "program": "dft", "known_error": "In our tests HSE06 closed several narrow gaps, of up to 0.3 eV, and an optical one of 0.75 eV. A zero can also be false where the real crystal has a lower symmetry."}, "values": {"band_gap_eV": 0.0, "band_gap_with_spin_orbit_eV": 0.0}, "structure": {"cell": {"a": 4.315, "c": 9.509}, "sites": [["La", "2g", 0, 0.5, 0.253], ["Ni", "1a", 0, 0, 0], ["Ni", "2g", 0, 0.5, 0.6104], ["Pt", "1b", 0.5, 0.5, 0], ["As", "1c", 0.5, 0.5, 0.5], ["As", "1d", 0, 0, 0.5], ["As", "2g", 0, 0.5, 0.8623]], "relaxed_in": "r²SCAN", "starting_structure": "a calculated one from the Alexandria database"}, "ground_state": {"method": "r²SCAN", "program": "dft", "energy_above_hull_meV_per_atom": 38, "band_gap_eV": 0.0, "band_gap_with_spin_orbit_eV": 0.0, "magnetic_order": "none"}, "notes_on_the_results": {"notes": ["When HSE06 is made self-consistent with spin–orbit coupling, there is still no gap."]}, "run_times": {"this_property": ["HSE06 single point with band energies (10 atoms, 147 k-points, bands at 10 k-points): 35 s on 16 vCPUs (AMD EPYC).", "r²SCAN+SOC single point with band energies (10 atoms, 144 k-points, with a search for the band edges over many further k-points): 22 s on 16 vCPUs (AMD EPYC).", "HSE06+SOC single point with band energies (10 atoms, 147 k-points, bands at 4 k-points): 4.4 min on 32 vCPUs (AMD EPYC).", "Together these used 2.6 vCPU-hours."]}}